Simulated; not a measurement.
{"fragment": "Al(CH3)3", "formula": "AlC3H9", "covered_by": "Cl*, 8 in the cell, or 5.5 a nm²", "face": "θ-CuAl₂(001)", "about": "Part of a network of reactions for the thermal atomic layer deposition of CuAl2 on itself. The slab was cut from the crystal at rev-vdW-DF2's lattice (a = 6.044, c = 4.870 Å), and is 7.1 Å thick, with its lowest 55% of atoms held and Al outermost. In rev-vdW-DF2 it had the lowest surface energy of 29 endings of 9 low-index faces that aren't polar, each in its smallest cell, at chemical potentials midway between those of the film's equilibria with its two neighbouring solids. In rev-vdW-DF2's tests of this slab with Cl, CO and an adatom, a finer k-mesh than the energies' moved an energy of adsorption by up to 0.07 eV (5.8%), a wider cell (where the site was the same) by 0.02 eV (1.8%), and more held layers by 0.10 eV (8.0%), where the percentages are of those energies' mean size. The film is taken to be this form of the crystal, though it may grow in another, or be amorphous.", "method": "Plane-wave PAW DFT in our DFT code. rev-vdW-DF2 made the structures and vibrations, from starts that learned potentials proposed, and r²SCAN+rVV10, optB88-vdW and RPBE are single points on those structures. optB88-vdW is close kin to rev-vdW-DF2, so their agreement shows little. RPBE has no dispersion, so it binds large fragments too weakly, to the slab and to each other. A star marks what is adsorbed. Energies are electronic, with no zero-point energy unless they say so. PET-MAD ran with D3 dispersion. The slab is Al64Cu24, with its lowest 48 atoms held, in a cell of 1.46 nm² by 27.5 Å, with a dipole correction. Its k-mesh is 3×3 for structures and 3×3 for energies, which are extrapolated from a Gaussian smearing of 0.2 eV. Each energy had a search for lower electronic states. rev-vdW-DF2's also tested for a magnet, and the other methods have spin only where it found one. In a bond or a structure the slab's atoms are marked (s) and the layer's (l), and z is from the slab's highest atom under the layer alone. Atoms count as bonded within 1.22 times the sum of their covalent radii plus 0.1 Å, and hollows of different stacking aren't told apart. Wavenumbers are with the slab held still, so by the reduced mass the stretch of a bond to one of its atoms is too low, by up to about half where that atom is much the lighter. The layer is held still too, so the stretch of a heavy atom's bond to one of its light atoms can be several times too low. The layer's copies are spectators, and whatever the equation names is added to them. Every structure has that same count, which stay whole on the slab but are arranged anew, and its energy is taken against the layer alone, as its own search arranged it, which needn't be the lowest way. What is added can squeeze the spectators into the rest of a small cell, which can cost more than on a wide face at this coverage. Only a metal atom that is added, bare or in a complex, may bond to spectators, and not if one of its ligands is their like. Any other bond to one counts as another species, and so as another step. Whether such a layer would form, or last at a process's temperature, isn't tested here.", "the_layer_alone_in_rev-vdW-DF2": {"copies_by_their_bonds": {"Cl to 2 Al": 4, "Cl to 1 Al": 4}}, "known_errors": ["Against 9 binding energies of H, O and small molecules on Ru, Rh and Ir, derived from measurements, the mean absolute error was 0.33 eV (29% of the mean size) in rev-vdW-DF2, 0.49 (43%) in r²SCAN+rVV10, 0.33 (29%) in optB88-vdW and 0.29 (25%) in RPBE. In rev-vdW-DF2, all of them were too strong. RPBE's error is mostly that of NH₃ and two alkanes, which it binds too weakly or not at all. In rev-vdW-DF2, 7 differences between them of over 0.2 eV (0.61 on average) were 25% off, and 100% had the right sign. So rev-vdW-DF2 missed our pass mark (0.2 eV and 25%, with differences under 50% off and 85% right in sign). Trends between faces are barely tested. No measured case had a halogen, a precursor or a large ligand, or was on Mo or a compound.", "In all 26 whole reactions that were checked against tabulated enthalpies (of metal halides, carbonyls and RuO₄), all four methods put the way from the gaseous precursor to the film too far uphill, by a mean 1.6 to 1.9 eV a molecule (47% to 57% of the mean size). Their spread doesn't show this error, and how it's shared among the steps is unknown.", "That check is of clean faces. Among spectators only two values were checked, water's binding among O on Ru and CO's barrier to burning among O on Rh (with 0.44 of a layer, against the measured 0.5), and the mean absolute error was 0.18 eV (20% of the mean size) in rev-vdW-DF2, 0.33 (37%) in r²SCAN+rVV10, 0.18 (21%) in optB88-vdW and 0.27 (30%) in RPBE. These are too few for a pass.", "A lower arrangement may exist. A fragment that is no step's reactant has seldom had such a start.", "Of 161 random states and tops on covered faces, a search twice as long from another seed found one lower by over 0.1 eV for 29 (18%), by 1.12 eV at most, and only a higher one for 25. It found one for 1 of the 2 that had none.", "In 14 random cases with no spin in the narrower cells, VASP's r²SCAN+rVV10 gave the saddles' heights over their two ends within 0.008 eV of this program's on average (1.0% of their mean size), and 0.04 eV at worst."], "search": "The learned potential PET-MAD relaxed 56 starts, and then 48 changes to the lowest. The starts brought the free molecule down onto the layer or into a hole in it, or took its poses from the clean face, so a lower form may lie behind a barrier. Another learned potential relaxed the lowest again. DFT relaxed 6 of the proposed structures.", "reaction": "Al(CH3)3(g) → Al(CH3)3*", "its_energy_eV": {"covered": {"rev-vdW-DF2": -0.87, "r²SCAN+rVV10": -0.99, "optB88-vdW": -0.96, "RPBE": 0.06, "range": "1.05 eV, 146% of their mean size (0.12 eV without RPBE)", "signs": "differ, but only by RPBE's"}, "clean": {"rev-vdW-DF2": -0.98, "r²SCAN+rVV10": -1.14, "optB88-vdW": -1.03, "RPBE": -0.21}}, "rise_from_the_clean_face_eV": {"rev-vdW-DF2": 0.12, "r²SCAN+rVV10": 0.15, "optB88-vdW": 0.07, "RPBE": 0.27, "range": "0.20 eV, 131% of their mean size (0.08 eV without RPBE)", "signs": "agree"}, "entrance": "PET-MAD pressed the molecule through the layer onto the slab and lifted it off in several ways, and DFT relaxed only the highest point of the lowest one or two, with the height of its centre held and springs that keep its bonds from stretching far, which can raise it. A point whose layer then moved by over 0.8 Å is passed over, so the easiest way in may be lower. It lay 3.7 Å from the slab, and at -0.05 eV against the free molecule in rev-vdW-DF2. So no clear barrier over the gas was seen, but the potential may hide one further in. The layer moved by up to 0.4 Å in that relaxation, so a point further in may lie higher.", "in_rev-vdW-DF2": {"bonded": "C to 1 Al; Al to a spectator's Cl", "bonded_on_the_clean_face": "Al to 2 Al; C to 1 Al", "bonds_to_the_slab_Å": {"C2–Al(s)": [2.07]}, "own_bonds_Å": {"Al1–C2": 2.27, "Al1–C6": 1.95, "Al1–C10": 1.96}, "bader_charge_e": 0.06, "bader_charges_e": {"Al1": 2.27, "C2": -0.88, "C6": -0.74, "C10": -0.72}, "work_function_eV": {"the_layer_alone": 5.16, "with_it": 4.7}, "to_the_nearest_spectators_Å": ["Al1–Cl(l) 2.34", "H4–Cl(l) 2.62", "H7–Cl(l) 3.11"], "structure_Å": "Al1 0.00 0.00 3.62; C2 -0.73 1.40 1.99; H3 -1.49 0.61 2.11; H4 -0.89 2.28 2.63; H5 0.32 1.10 1.87; C6 -1.41 -0.19 4.95; H7 -2.38 -0.39 4.49; H8 -1.50 0.73 5.56; H9 -1.19 -1.01 5.65; C10 1.90 0.38 3.89; H11 2.06 1.39 4.32; H12 2.36 -0.34 4.59; H13 2.48 0.34 2.95; Al(s) -1.08 1.90 0.02; Cl(l) -0.08 -1.84 2.17; Cl(l) -1.44 4.78 2.13; Cl(l) -3.75 -1.80 2.08"}, "notes": ["Al(CH3)3* is bound differently on the clean face (Al to 2 Al; C to 1 Al), so the two faces' values are of unlike states."], "notes_on_the_results": {"doubts": ["Al(CH3)3*, with the layer, moves an atom of the slab by about 0.82 Å, so it doesn't simply lie on the face as that was cut."]}, "run_times": ["a search for a fragment's layers with the learned potential PET-MAD (108 atoms): 1,717 s on 16 vCPUs (AMD EPYC).", "anneals by molecular dynamics, and relaxations with a learned potential, and not DFT (96 atoms): 93 s on one shared H100.", "relaxations with a learned potential, and not DFT, 2 runs (96 to 109 atoms): 1 to 2 s each on one shared H100.", "rev-vdW-DF2 relaxation of a slab in our DFT code, 11 runs (96 to 109 atoms): 97 to 544 s each on 16 vCPUs (AMD EPYC, Intel Xeon).", "rev-vdW-DF2 single point on a slab in our DFT code, with a search for lower electronic states, 5 runs (96 to 109 atoms): 53 to 870 s each on 16 vCPUs (AMD EPYC, Intel Xeon).", "a search for a fragment's poses with the learned potential PET-MAD (101 atoms): 683 s on 16 vCPUs (AMD EPYC).", "a search for a fragment's poses among spectators with the learned potential PET-MAD (109 atoms): 1,219 s on 16 vCPUs (AMD EPYC).", "r²SCAN+rVV10 single point on a slab in our DFT code, with a search for lower electronic states, 3 runs (96 to 109 atoms): 208 to 455 s each on 16 vCPUs (AMD EPYC, Intel Xeon).", "optB88-vdW single point on a slab in our DFT code, with a search for lower electronic states, 3 runs (96 to 109 atoms): 56 to 89 s each on 16 vCPUs (AMD EPYC).", "RPBE single point on a slab in our DFT code, with a search for lower electronic states, 3 runs (96 to 109 atoms): 42 to 75 s each on 16 vCPUs (AMD EPYC, Intel Xeon).", "rev-vdW-DF2 force constants of an adsorbate by finite differences in our DFT code, 3 runs (109 atoms): 1,367 to 3,114 s each on 16 vCPUs (Intel Xeon).", "rev-vdW-DF2 relaxation with a molecule's height held in our DFT code, with the learned potential PET-MAD choosing the steps, 2 runs (109 atoms): 337 to 497 s each on 16 vCPUs (AMD EPYC, Intel Xeon)."]}